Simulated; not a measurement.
{"step": "Rh(CH2CHCH2)(CH2CHCH)* → Rh(CH2CHCH2)* + CH2CHCH*", "face": "Rh(211)", "about": "Part of a network of reactions for the thermal atomic layer deposition of Rh on itself. The slab was cut from the crystal at rev-vdW-DF2's lattice (a = 3.811 Å), and is 8.4 Å thick, with its lowest 50% of atoms held. It has (111) terraces three atoms wide, between (100) steps. In rev-vdW-DF2's tests of this slab with Cl, CO and an adatom, a finer k-mesh than the energies' moved an energy of adsorption by up to 0.02 eV (1.3%), a wider cell (where the site was the same) by 0.006 eV (0.4%), and more held layers by 0.03 eV (1.7%), where the percentages are of those energies' mean size. The clean slab has no moment in rev-vdW-DF2, but r²SCAN+rVV10 has a magnetic state that is 2 meV an atom lower, which isn't used.", "method": "Plane-wave PAW DFT in our DFT code. rev-vdW-DF2 made the structures and vibrations, from starts that learned potentials proposed, and r²SCAN+rVV10, optB88-vdW and RPBE are single points on those structures. optB88-vdW is close kin to rev-vdW-DF2, so their agreement shows little, and RPBE has no dispersion, so it binds large fragments too weakly. A star marks what is adsorbed. Each fragment is alone in its cell on a clean face, where a film that grows is crowded and rough. Energies are electronic, with no zero-point energy unless they say so. The slab is Rh72, with its lowest 36 atoms held, in a cell of 1.07 nm² by 25 Å, with a dipole correction. Its k-mesh is 2×2 shifted for structures and 3×3 for energies, which are extrapolated from a Gaussian smearing of 0.2 eV. Each energy had a search for lower electronic states. rev-vdW-DF2's also tested for a magnet, and the other methods have spin only where it found one. Wavenumbers are with the slab held still, so by the reduced mass the stretch of a bond to one of its atoms is too low, by up to about half where that atom is much the lighter. Reactants and products are each at their lowest found, and apart, from runs that aren't among those timed here. Atoms count as bonded within 1.22 times the sum of their covalent radii plus 0.1 Å, and hollows of different stacking aren't told apart.", "search": "The learned potential PET-MAD began 32 scans, and refined the lowest, which it also tried at 24 other places. Another learned potential climbed from 32 copies of the lowest tops. DFT tried 5 of the lowest paths, and a lower one may exist. Moves between sites and conformers are taken to be faster than the step. One calculator jumped between all these structures, which is the likely cause of any warning on its trajectory's energy.", "known_errors": ["Against 15 barriers of small molecules on Ru, Rh, Ir and NiAl, derived from measurements (three are those of functionals that match molecular beams, one of them RPBE), the mean absolute error was 0.41 eV (46% of the mean size) in rev-vdW-DF2, 0.50 (55%) in r²SCAN+rVV10, 0.35 (39%) in optB88-vdW and 0.16 (18%) in RPBE. On average rev-vdW-DF2 put the 7 from the gas 0.56 eV (77%) too low, the 5 splittings on the surface 0.29 eV (31%) too low and the 3 recombinations 0.28 eV (22%) too high. In rev-vdW-DF2, 29 differences between them of over 0.2 eV (0.87 on average) were 58% off, and 86% had the right sign. So rev-vdW-DF2 missed our pass mark (0.2 eV and 25%, with differences under 50% off and 85% right in sign). RPBE met it. Trends between faces are barely tested. No measured case had a halogen, a precursor or a large ligand, or was on Mo or a silicide.", "In all 26 whole reactions that were checked against tabulated enthalpies (of metal halides, carbonyls and RuO₄), all four methods put the way from the gaseous precursor to the film too far uphill, by a mean 1.6 to 1.9 eV a molecule (47% to 57% of the mean size). Their spread doesn't show this error, and how it's shared among the steps is unknown.", "A random 162 steps were searched again on PET-MAD alone, about three times as hard and from another seed. In rev-vdW-DF2 its top was over 0.1 eV lower (about 14% of a typical barrier) in 24, and that much higher in 11. Only 10 of the lower ones were converged saddles that lead to the products, and those were at most 0.5 eV lower.", "As a test of the program alone, VASP made r²SCAN+rVV10 single points on the same structures for 1099 steps of smaller fragments without spin. Its barriers differed from our DFT code's by a mean 0.004 eV (0.6% of their mean size), and by at most 0.03."], "outcome": "The top is a saddle that was converged on DFT's forces, with a negative curvature along its mode. DFT relaxations from its two sides gave the structures before and after it. Those could stop at 0.05 eV/Å, so either may be a shelf and no true minimum. The Rh–C distance is already 2.74 Å in the minimum before this saddle, which is past what counts as a bond. DFT also followed that first stretch, and its top lies 0.00 eV lower in rev-vdW-DF2, though that is no converged saddle.", "top_above_the_reactants_eV": {"rev-vdW-DF2": 0.25, "r²SCAN+rVV10": 0.26, "optB88-vdW": 0.18, "RPBE": 0.12, "range": "0.14 eV, 69% of their mean size (0.08 eV without RPBE)"}, "reaction_energy_eV": {"rev-vdW-DF2": -0.04, "r²SCAN+rVV10": -0.09, "optB88-vdW": -0.1, "RPBE": -0.07, "range": "0.06 eV, of values near zero (0.06 eV without RPBE)", "signs": "agree"}, "rates": {"about": "By transition-state theory, at kT/h over the highest in free energy of the top and the two sides, with no tunnelling, diffusion or count of equivalent paths. Where two fragments meet, a constant is per site, and is to be multiplied by both coverages. The adsorbate's atoms vibrate harmonically on a rigid slab, with imaginary modes and those under 50 cm⁻¹ raised to that, which understates the entropy of what is loosely bound.", "°C": [200, 300, 400], "forward": {"rev-vdW-DF2_zero_point_change_to_the_top_eV": 0.03, "rev-vdW-DF2_prefactor_over_the_top_at_300_°C_per_s": "4.1e+12", "log10_rate_constant_per_s": {"rev-vdW-DF2": [9.6, 10.1, 10.5], "r²SCAN+rVV10": [9.5, 10.0, 10.4], "optB88-vdW": [10.4, 10.8, 11.1], "RPBE": [11.0, 11.3, 11.5], "range": [1.5, 1.3, 1.1], "range_without_RPBE": [0.9, 0.8, 0.7]}}, "backward": {"rev-vdW-DF2_zero_point_change_to_the_top_eV": -0.03, "rev-vdW-DF2_prefactor_over_the_top_at_300_°C_per_s": "2.4e+12", "log10_rate_constant_per_s": {"rev-vdW-DF2": [9.6, 10.1, 10.4], "r²SCAN+rVV10": [8.9, 9.5, 9.9], "optB88-vdW": [9.8, 10.2, 10.6], "RPBE": [10.6, 11.0, 11.2], "range": [1.7, 1.5, 1.3], "range_without_RPBE": [0.9, 0.7, 0.7]}}}, "in_rev-vdW-DF2": {"apart": {"Rh(CH2CHCH2)(CH2CHCH)*": "Rh to 5 Rh; C to 1 Rh (×2); H to 1 Rh (×2); C to 2 Rh (×2)", "Rh(CH2CHCH2)*": "Rh to 5 Rh; C to 1 Rh (×2); C to 2 Rh", "CH2CHCH*": "C to 2 Rh; C to 1 Rh (×2)"}, "along_the_path": {"before": {"eV_against_the_top_on_the_structures_mesh": 0.0, "parting_Rh1–C10_Å": 2.74, "bonded": "Rh to 5 Rh; C to 2 Rh (×2); H to 1 Rh; C to 1 Rh (×2)"}, "top": {"eV_against_the_top_on_the_structures_mesh": 0.0, "parting_Rh1–C10_Å": 2.85, "bonded": "Rh to 5 Rh; C to 2 Rh (×2); H to 1 Rh; C to 1 Rh (×2)"}, "after": {"eV_against_the_top_on_the_structures_mesh": -0.07, "parting_Rh1–C10_Å": 3.13, "bonded": "Rh to 5 Rh; C to 2 Rh (×2); H to 1 Rh; C to 1 Rh (×2)"}}, "at_the_top": {"bonds_to_the_slab_Å": {"Rh1–Rh(s)": [2.62, 2.62, 2.63, 2.63, 2.68], "C2–Rh(s)": [2.1, 2.48], "H3–Rh(s)": [1.99], "C10–Rh(s)": [2.03, 2.15], "C12–Rh(s)": [2.3], "C14–Rh(s)": [2.09]}, "own_bonds_Å": {"C2–H3": 1.14, "Rh1–C5": 2.23, "C2–C5": 1.47, "Rh1–C7": 2.13, "C5–C7": 1.41, "C10–C12": 1.43, "C12–C14": 1.46}, "bader_charge_e": -0.36, "bader_charges_e": {"Rh1": 0.15, "C2": -0.16, "C5": -0.06, "C7": -0.11, "C10": -0.27, "C12": -0.08, "C14": -0.11}, "work_function_eV": {"clean": 5.15, "with_it": 4.37}, "d_band_centre_of_the_bonded_atoms_when_clean_eV": -1.7, "largest_move_of_a_slab_atom_Å": 0.16, "wavenumbers_cm-1": "34 69 97 121 127 140 150 171 237 311 340 389 414 432 460 465 517 621 631 690 712 772 868 886 915 923 930 943 1009 1083 1140 1147 1172 1204 1301 1345 1387 1394 1459 2504 2927 2944 2961 2972 3005 3019 3034 3089", "structure_Å": "Rh1 0.00 0.00 0.84; C2 0.78 -2.79 1.85; H3 1.68 -3.49 1.90; H4 0.01 -3.20 2.51; C5 1.18 -1.40 2.13; H6 2.22 -1.14 1.89; C7 0.41 -0.48 2.88; H8 -0.51 -0.83 3.36; H9 0.89 0.38 3.35; C10 1.00 2.64 1.23; H11 -0.01 2.78 1.63; C12 2.12 3.09 2.00; H13 1.94 3.88 2.75; C14 3.39 2.39 2.05; H15 3.32 1.29 2.13; H16 4.15 2.82 2.72; Rh(s) -1.00 0.98 -1.37; Rh(s) 1.14 -0.72 -1.41; Rh(s) 1.42 1.78 -0.57; Rh(s) -2.38 -0.76 0.03; Rh(s) -0.30 -2.50 0.07; Rh(s) 1.78 -4.15 0.03; Rh(s) 1.75 4.30 0.08; Rh(s) 3.92 2.65 0.05"}}, "doubts": ["Some of these results are doubtful; see the notes after them."], "notes_on_the_results": {"doubts": ["On a rigid slab the saddle has no imaginary mode, so its lowest one is left out of the rates."]}, "run_times": ["a search for a fragment's poses with the learned potential PET-MAD (88 atoms): 1,849 s on 16 vCPUs (Intel Xeon).", "a search for a step's saddles with the learned potential PET-MAD (88 atoms): 1,728 s on 16 vCPUs (Intel Xeon).", "rev-vdW-DF2 search for a saddle and its ends in our DFT code, with the learned potential PET-MAD choosing the steps, 3 runs (88 atoms): 426 to 1,016 s each on 16 vCPUs (AMD EPYC).", "rev-vdW-DF2 relaxation of a slab in our DFT code (72 atoms): 34 s on 16 vCPUs (AMD EPYC).", "rev-vdW-DF2 single point on a slab in our DFT code, with a search for lower electronic states, 3 runs (72 to 88 atoms): 25 to 363 s each on 16 vCPUs (AMD EPYC).", "r²SCAN+rVV10 single point on a slab in our DFT code, with a search for lower electronic states, 2 runs (72 to 88 atoms): 122 to 239 s each on 16 vCPUs (AMD EPYC).", "optB88-vdW single point on a slab in our DFT code, with a search for lower electronic states, 2 runs (72 to 88 atoms): 38 to 66 s each on 16 vCPUs (AMD EPYC).", "RPBE single point on a slab in our DFT code, with a search for lower electronic states, 2 runs (72 to 88 atoms): 29 to 42 s each on 16 vCPUs (AMD EPYC).", "searches for saddles and their ends with a learned potential, and not DFT (88 atoms): 26 s on one shared H100.", "rev-vdW-DF2 force constants of an adsorbate by finite differences in our DFT code, 3 runs (88 atoms): 713 to 1,195 s each on 16 vCPUs (AMD EPYC, Intel Xeon)."]}